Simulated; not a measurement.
{"material": "amorphous Dy₀.₇Mg₀.₃O₁.₃₅ on GaN", "family": "amorphous insulators on GaN and silicon carbide", "design": {"channel": "GaN", "host": "Dy", "guest": "Mg", "share": 0.3, "nitrogen": 0}, "what": "one periodic stack of amorphous Dy₀.₇Mg₀.₃O₁.₃₅ and GaN(0001), with two interfaces", "formula": "Dy32Ga120Mg14H18N120O71", "method": "Quenched from the melt with the learned potential PET-MAD, and partly relaxed in r²SCAN (our DFT code) with the channel's inner planes held. The barriers use this stack's line-up, HSE06 edges for the channel, and dielectric-dependent PBE0 edges for the vibrating glass. The channel is two mirrored halves, whose backs are capped with hydrogen and face each other across a gap.", "check_against_measurements": {"summary": "Barriers for holes were compared with 18 photoemission values from three groups, mostly of simple oxides on GaN. A change of insulator within one group's values was 0.63 eV off, against 1.03 eV for predicting no change, but among the metal oxides alone it was hardly better than predicting no change. Barriers for electrons failed the same check (1.6 eV off, no better than no change), and oxynitrides, the interface's own dipole and the other properties are unchecked.", "properties": {"barrier for holes": {"bar": "missed, with an error in a change of 0.63 eV, where 0.5 was allowed and predicting no change gives 1.03", "least_change_taken_as_resolved": "0.65 eV"}}, "failed": {"barrier for electrons": "an error in a change of 1.63 eV, against a bar of 0.50 and 1.60 for predicting no change"}}, "known_limit": "Against 12 measured cases on GaN and SiC, ten of this method's conduction edges were within about 0.8 eV, as often high as low. MgO's was about 3 eV too low, and that of an oxide of Al and Ti 1.5 eV too high. So a change in the barrier for electrons between insulators was no better than predicting none. Where our DFT code holds a lanthanide's 4f shell in the core, it uses pslibrary's PAW files with an added f projector. That projector was set by agreement with VASP, so a repeat in VASP isn't wholly independent.", "caveats": ["The learned potential treated Dy as Y. DFT has Dy with its 4f shell in the core, so the edges leave out any 4f levels.", "By our own rule, a cell is partly crystallised if its cations' strongest Bragg peak is over half a perfect crystal's. Glassy ones have 0.15 to 0.4 of it, and some lie between.", "The hybrid's gaps of these glasses can miss those of real films by about 2 eV either way. Silica's is 9.9 eV against a measured 8.9 (Afanas'ev and Stesmans, 2000), and MgO's barriers on GaN are 2.3 eV for holes and 0.1 for electrons, against a measured 1.2 and 2.8 (Supardan and colleagues, 2019)."], "quench_ps": 13.8, "partly_crystallised": false, "strongest_bragg_peak_of_the_cations": 0.251, "barriers_ev": {"electrons": 1.636, "holes": 0.787}, "r2scan_gap_at_one_k_point_ev": 2.177, "largest_force_left_ev_angstrom": 0.153, "structure_from_learned_potential": {"lattice_angstrom": [[9.567, 5.524, 0.0], [-9.567, 5.524, 0.0], [0.0, 0.0, 46.692]], "sites_fractional": [["Ga", 0.0015, 0.5007, 0.5935], ["Ga", 0.1659, 0.8324, 0.6004], ["Ga", 0.001, 0.0025, 0.6], ["Ga", 0.17, 0.3328, 0.6019], ["Ga", 0.3352, 0.6616, 0.6008], ["Ga", 0.3295, 0.1637, 0.5995], ["Ga", 0.4993, 0.4961, 0.6014], ["Ga", 0.6642, 0.8262, 0.6016], ["Ga", 0.4981, 0.9957, 0.6022], ["Ga", 0.6644, 0.3302, 0.604], ["Ga", 0.8346, 0.6635, 0.6006], ["Ga", 0.8314, 0.1686, 0.6031], ["N", 0.1692, 0.6662, 0.5864], ["N", 0.3329, 0.9969, 0.5867], ["N", 0.1649, 0.1678, 0.586], ["N", 0.3334, 0.4959, 0.5868], ["N", 0.5002, 0.8307, 0.5876], ["N", 0.5017, 0.3313, 0.5876], ["N", 0.6671, 0.6621, 0.587], ["N", 0.8303, 0.0005, 0.5884], ["N", 0.6652, 0.1652, 0.5886], ["N", 0.8308, 0.4942, 0.5873], ["N", 0.9989, 0.8329, 0.5869], ["N", 0.0011, 0.332, 0.588], ["Ga", 0.169, 0.6686, 0.5443], ["Ga", 0.3339, 0.9998, 0.5453], ["Ga", 0.1665, 0.1669, 0.5449], ["Ga", 0.3335, 0.4992, 0.5454], ["Ga", 0.5006, 0.8337, 0.5457], ["Ga", 0.5007, 0.3334, 0.5458], ["Ga", 0.6663, 0.6662, 0.5455], ["Ga", 0.8325, 0.9999, 0.546], ["Ga", 0.6663, 0.1666, 0.5463], ["Ga", 0.8306, 0.4988, 0.5447], ["Ga", 0.9999, 0.8335, 0.5452], ["Ga", 0.0002, 0.3308, 0.545], ["N", 0.0, 0.5, 0.5316], ["N", 0.1667, 0.8333, 0.5316], ["N", 0.0, 0.0, 0.5316], ["N", 0.1667, 0.3333, 0.5316], ["N", 0.3333, 0.6667, 0.5316], ["N", 0.3333, 0.1667, 0.5316], ["N", 0.5, 0.5, 0.5316], ["N", 0.6667, 0.8333, 0.5316], ["N", 0.5, 0.0, 0.5316], ["N", 0.6667, 0.3333, 0.5316], ["N", 0.8333, 0.6667, 0.5316], ["N", 0.8333, 0.1667, 0.5316], ["Ga", 0.0, 0.5, 0.4897], ["Ga", 0.1667, 0.8333, 0.4897], ["Ga", 0.0, 0.0, 0.4897], ["Ga", 0.1667, 0.3333, 0.4897], ["Ga", 0.3333, 0.6667, 0.4897], ["Ga", 0.3333, 0.1667, 0.4897], ["Ga", 0.5, 0.5, 0.4897], ["Ga", 0.6667, 0.8333, 0.4897], ["Ga", 0.5, 0.0, 0.4897], ["Ga", 0.6667, 0.3333, 0.4897], ["Ga", 0.8333, 0.6667, 0.4897], ["Ga", 0.8333, 0.1667, 0.4897], ["N", 0.1667, 0.6667, 0.4759], ["N", 0.3333, 1.0, 0.4759], ["N", 0.1667, 0.1667, 0.4759], ["N", 0.3333, 0.5, 0.4759], ["N", 0.5, 0.8333, 0.4759], ["N", 0.5, 0.3333, 0.4759], ["N", 0.6667, 0.6667, 0.4759], ["N", 0.8333, 1.0, 0.4759], ["N", 0.6667, 0.1667, 0.4759], ["N", 0.8333, 0.5, 0.4759], ["N", 0.0, 0.8333, 0.4759], ["N", 1.0, 0.3333, 0.4759], ["Ga", 0.1667, 0.6667, 0.434], ["Ga", 0.3333, 1.0, 0.434], ["Ga", 0.1667, 0.1667, 0.434], ["Ga", 0.3333, 0.5, 0.434], ["Ga", 0.5, 0.8333, 0.434], ["Ga", 0.5, 0.3333, 0.434], ["Ga", 0.6667, 0.6667, 0.434], ["Ga", 0.8333, 1.0, 0.434], ["Ga", 0.6667, 0.1667, 0.434], ["Ga", 0.8333, 0.5, 0.434], ["Ga", 0.0, 0.8333, 0.434], ["Ga", 1.0, 0.3333, 0.434], ["N", 0.0, 0.5, 0.4203], ["N", 0.1667, 0.8333, 0.4203], ["N", 0.0, 0.0, 0.4203], ["N", 0.1667, 0.3333, 0.4203], ["N", 0.3333, 0.6667, 0.4203], ["N", 0.3333, 0.1667, 0.4203], ["N", 0.5, 0.5, 0.4203], ["N", 0.6667, 0.8333, 0.4203], ["N", 0.5, 0.0, 0.4203], ["N", 0.6667, 0.3333, 0.4203], ["N", 0.8333, 0.6667, 0.4203], ["N", 0.8333, 0.1667, 0.4203], ["Ga", 0.0, 0.5, 0.3784], ["Ga", 0.1667, 0.8333, 0.3784], ["Ga", 0.0, 0.0, 0.3784], ["Ga", 0.1667, 0.3333, 0.3784], ["Ga", 0.3333, 0.6667, 0.3784], ["Ga", 0.3333, 0.1667, 0.3784], ["Ga", 0.5, 0.5, 0.3784], ["Ga", 0.6667, 0.8333, 0.3784], ["Ga", 0.5, 0.0, 0.3784], ["Ga", 0.6667, 0.3333, 0.3784], ["Ga", 0.8333, 0.6667, 0.3784], ["Ga", 0.8333, 0.1667, 0.3784], ["N", 0.1667, 0.6667, 0.3647], ["N", 0.3333, 1.0, 0.3647], ["N", 0.1667, 0.1667, 0.3647], ["N", 0.3333, 0.5, 0.3647], ["N", 0.5, 0.8333, 0.3647], ["N", 0.5, 0.3333, 0.3647], ["N", 0.6667, 0.6667, 0.3647], ["N", 0.8333, 1.0, 0.3647], ["N", 0.6667, 0.1667, 0.3647], ["N", 0.8333, 0.5, 0.3647], ["N", 0.0, 0.8333, 0.3647], ["N", 1.0, 0.3333, 0.3647], ["H", 0.3333, 1.0, 0.3429], ["H", 0.1667, 0.1667, 0.3429], ["H", 0.3333, 0.5, 0.3429], ["H", 0.5, 0.8333, 0.3429], ["H", 0.6667, 0.6667, 0.3429], ["H", 0.6667, 0.1667, 0.3429], ["H", 0.8333, 0.5, 0.3429], ["H", 0.0, 0.8333, 0.3429], ["H", 1.0, 0.3333, 0.3429], ["Ga", 0.0028, 0.5026, 0.9998], ["Ga", 0.1695, 0.8276, 0.0003], ["Ga", 0.0034, 0.9925, 0.0021], ["Ga", 0.1565, 0.3257, 0.9993], ["Ga", 0.3305, 0.6598, 0.9991], ["Ga", 0.3302, 0.1653, 0.9977], ["Ga", 0.4928, 0.4943, 0.9961], ["Ga", 0.6701, 0.8419, 0.9982], ["Ga", 0.4986, 0.9992, 0.0074], ["Ga", 0.6663, 0.3392, 0.9973], ["Ga", 0.8331, 0.6655, 0.0069], ["Ga", 0.8316, 0.175, 0.0027], ["N", 0.17, 0.6648, 0.0147], ["N", 0.3318, 0.0009, 0.0138], ["N", 0.1662, 0.1631, 0.0142], ["N", 0.3299, 0.4928, 0.0129], ["N", 0.4995, 0.8312, 0.0136], ["N", 0.4974, 0.3327, 0.0119], ["N", 0.6632, 0.667, 0.0111], ["N", 0.8365, 0.0039, 0.0134], ["N", 0.6613, 0.1709, 0.0144], ["N", 0.833, 0.4987, 0.0145], ["N", 0.0032, 0.8269, 0.0157], ["N", 0.9996, 0.3372, 0.0152], ["Ga", 0.1671, 0.666, 0.0557], ["Ga", 0.3315, 0.0009, 0.0561], ["Ga", 0.1675, 0.1673, 0.0555], ["Ga", 0.3327, 0.4983, 0.0547], ["Ga", 0.4994, 0.831, 0.0561], ["Ga", 0.4995, 0.3333, 0.0542], ["Ga", 0.6639, 0.666, 0.0553], ["Ga", 0.8339, 0.0005, 0.0554], ["Ga", 0.6673, 0.1691, 0.0565], ["Ga", 0.8336, 0.498, 0.0562], ["Ga", 0.0017, 0.8337, 0.0572], ["Ga", 0.0015, 0.3347, 0.0561], ["N", 0.0, 0.5, 0.0693], ["N", 0.1667, 0.8333, 0.0693], ["N", 0.0, 0.0, 0.0693], ["N", 0.1667, 0.3333, 0.0693], ["N", 0.3333, 0.6667, 0.0693], ["N", 0.3333, 0.1667, 0.0693], ["N", 0.5, 0.5, 0.0693], ["N", 0.6667, 0.8333, 0.0693], ["N", 0.5, 0.0, 0.0693], ["N", 0.6667, 0.3333, 0.0693], ["N", 0.8333, 0.6667, 0.0693], ["N", 0.8333, 0.1667, 0.0693], ["Ga", 0.0, 0.5, 0.1112], ["Ga", 0.1667, 0.8333, 0.1112], ["Ga", 0.0, 0.0, 0.1112], ["Ga", 0.1667, 0.3333, 0.1112], ["Ga", 0.3333, 0.6667, 0.1112], ["Ga", 0.3333, 0.1667, 0.1112], ["Ga", 0.5, 0.5, 0.1112], ["Ga", 0.6667, 0.8333, 0.1112], ["Ga", 0.5, 0.0, 0.1112], ["Ga", 0.6667, 0.3333, 0.1112], ["Ga", 0.8333, 0.6667, 0.1112], ["Ga", 0.8333, 0.1667, 0.1112], ["N", 0.1667, 0.6667, 0.125], ["N", 0.3333, 1.0, 0.125], ["N", 0.1667, 0.1667, 0.125], ["N", 0.3333, 0.5, 0.125], ["N", 0.5, 0.8333, 0.125], ["N", 0.5, 0.3333, 0.125], ["N", 0.6667, 0.6667, 0.125], ["N", 0.8333, 1.0, 0.125], ["N", 0.6667, 0.1667, 0.125], ["N", 0.8333, 0.5, 0.125], ["N", 0.0, 0.8333, 0.125], ["N", 1.0, 0.3333, 0.125], ["Ga", 0.1667, 0.6667, 0.1669], ["Ga", 0.3333, 1.0, 0.1669], ["Ga", 0.1667, 0.1667, 0.1669], ["Ga", 0.3333, 0.5, 0.1669], ["Ga", 0.5, 0.8333, 0.1669], ["Ga", 0.5, 0.3333, 0.1669], ["Ga", 0.6667, 0.6667, 0.1669], ["Ga", 0.8333, 1.0, 0.1669], ["Ga", 0.6667, 0.1667, 0.1669], ["Ga", 0.8333, 0.5, 0.1669], ["Ga", 0.0, 0.8333, 0.1669], ["Ga", 1.0, 0.3333, 0.1669], ["N", 0.0, 0.5, 0.1806], ["N", 0.1667, 0.8333, 0.1806], ["N", 0.0, 0.0, 0.1806], ["N", 0.1667, 0.3333, 0.1806], ["N", 0.3333, 0.6667, 0.1806], ["N", 0.3333, 0.1667, 0.1806], ["N", 0.5, 0.5, 0.1806], ["N", 0.6667, 0.8333, 0.1806], ["N", 0.5, 0.0, 0.1806], ["N", 0.6667, 0.3333, 0.1806], ["N", 0.8333, 0.6667, 0.1806], ["N", 0.8333, 0.1667, 0.1806], ["Ga", 0.0, 0.5, 0.2225], ["Ga", 0.1667, 0.8333, 0.2225], ["Ga", 0.0, 0.0, 0.2225], ["Ga", 0.1667, 0.3333, 0.2225], ["Ga", 0.3333, 0.6667, 0.2225], ["Ga", 0.3333, 0.1667, 0.2225], ["Ga", 0.5, 0.5, 0.2225], ["Ga", 0.6667, 0.8333, 0.2225], ["Ga", 0.5, 0.0, 0.2225], ["Ga", 0.6667, 0.3333, 0.2225], ["Ga", 0.8333, 0.6667, 0.2225], ["Ga", 0.8333, 0.1667, 0.2225], ["N", 0.1667, 0.6667, 0.2362], ["N", 0.3333, 1.0, 0.2362], ["N", 0.1667, 0.1667, 0.2362], ["N", 0.3333, 0.5, 0.2362], ["N", 0.5, 0.8333, 0.2362], ["N", 0.5, 0.3333, 0.2362], ["N", 0.6667, 0.6667, 0.2362], ["N", 0.8333, 1.0, 0.2362], ["N", 0.6667, 0.1667, 0.2362], ["N", 0.8333, 0.5, 0.2362], ["N", 0.0, 0.8333, 0.2362], ["N", 1.0, 0.3333, 0.2362], ["H", 0.3333, 1.0, 0.258], ["H", 0.1667, 0.1667, 0.258], ["H", 0.3333, 0.5, 0.258], ["H", 0.5, 0.8333, 0.258], ["H", 0.6667, 0.6667, 0.258], ["H", 0.6667, 0.1667, 0.258], ["H", 0.8333, 0.5, 0.258], ["H", 0.0, 0.8333, 0.258], ["H", 1.0, 0.3333, 0.258], ["O", 0.8453, 0.1863, 0.6429], ["Dy", 0.2626, 0.9403, 0.8571], ["O", 0.6048, 0.3431, 0.8298], ["O", 0.0214, 0.4634, 0.6805], ["O", 0.5898, 0.2358, 0.7057], ["O", 0.7299, 0.4135, 0.9018], ["O", 0.6108, 0.4318, 0.7677], ["Dy", 0.8535, 0.3576, 0.9338], ["O", 0.6619, 0.3256, 0.6439], ["Dy", 0.1124, 0.5421, 0.7222], ["O", 0.3232, 0.2909, 0.692], ["O", 0.193, 0.8297, 0.962], ["Dy", 0.0489, 0.6095, 0.8105], ["O", 0.8893, 0.6535, 0.7931], ["O", 0.2729, 0.5394, 0.8594], ["O", 0.9424, 0.4601, 0.846], ["O", 0.887, 0.9464, 0.8574], ["Dy", 0.928, 0.6048, 0.8779], ["O", 0.0202, 0.6755, 0.7348], ["Dy", 0.3918, 0.855, 0.7847], ["Mg", 0.9616, 0.102, 0.8851], ["O", 0.9791, 0.943, 0.7972], ["Mg", 0.9107, 0.8031, 0.828], ["Dy", 0.5841, 0.0012, 0.8967], ["O", 0.3865, 0.8556, 0.8366], ["Dy", 0.528, 0.7021, 0.9334], ["Mg", 0.0742, 0.4254, 0.8682], ["O", 0.1468, 0.8074, 0.6391], ["Mg", 0.6412, 0.4862, 0.931], ["O", 0.0093, 0.5193, 0.9612], ["O", 0.3035, 0.9705, 0.6891], ["Dy", 0.55, 0.2793, 0.8749], ["O", 0.6935, 0.9636, 0.7038], ["O", 0.4823, 0.4884, 0.9557], ["O", 0.6024, 0.8265, 0.8746], ["O", 0.2151, 0.625, 0.7832], ["O", 0.311, 0.1576, 0.6378], ["O", 0.3986, 0.7791, 0.9081], ["O", 0.8491, 0.6526, 0.6396], ["O", 0.3095, 0.1534, 0.9582], ["Mg", 0.7351, 0.7574, 0.8781], ["Dy", 0.9713, 0.2665, 0.7698], ["Dy", 0.8151, 0.994, 0.6638], ["O", 0.1148, 0.2809, 0.9614], ["Mg", 0.3956, 0.7291, 0.8662], ["O", 0.2307, 0.9075, 0.7771], ["Mg", 0.8969, 0.7312, 0.7153], ["O", 0.6597, 0.1207, 0.8577], ["Dy", 0.3427, 0.4991, 0.669], ["O", 0.8278, 0.0583, 0.7537], ["O", 0.8165, 0.192, 0.9645], ["O", 0.1702, 0.3302, 0.642], ["O", 0.6979, 0.782, 0.8113], ["O", 0.0068, 0.007, 0.6395], ["Dy", 0.3159, 0.375, 0.8522], ["Dy", 0.5152, 0.3883, 0.7214], ["O", 0.4222, 0.0667, 0.8915], ["O", 0.3141, 0.6648, 0.7001], ["Dy", 0.7538, 0.2647, 0.821], ["Dy", 0.6987, 0.9477, 0.8356], ["O", 0.1685, 0.3846, 0.741], ["Dy", 0.316, 0.5004, 0.7791], ["O", 0.4804, 0.9861, 0.6417], ["Mg", 0.0131, 0.2983, 0.6653], ["O", 0.0306, 0.4949, 0.9034], ["O", 0.752, 0.5336, 0.7046], ["O", 0.3549, 0.2228, 0.7499], ["O", 0.1113, 0.7963, 0.9017], ["Dy", 0.1453, 0.9568, 0.9341], ["O", 0.6925, 0.3841, 0.9595], ["Mg", 0.1701, 0.1658, 0.6611], ["O", 0.8265, 0.794, 0.7458], ["Mg", 0.0237, 0.8496, 0.767], ["O", 0.8555, 0.1322, 0.8123], ["O", 0.34, 0.6498, 0.9605], ["O", 0.4313, 0.4454, 0.8114], ["Mg", 0.9009, 0.9768, 0.7218], ["O", 0.6943, 0.6707, 0.9152], ["O", 0.9009, 0.4059, 0.7873], ["Dy", 0.6839, 0.6418, 0.6655], ["O", 0.1451, 0.3086, 0.7991], ["O", 0.7736, 0.6411, 0.8528], ["O", 0.6755, 0.8746, 0.9594], ["O", 0.0627, 0.7672, 0.8427], ["O", 0.0904, 0.0052, 0.7333], ["Dy", 0.6594, 0.5623, 0.8101], ["O", 0.4856, 0.7146, 0.7668], ["Dy", 0.52, 0.7661, 0.7227], ["Dy", 0.6682, 0.1108, 0.7341], ["Mg", 0.1789, 0.2141, 0.7233], ["O", 0.4182, 0.3626, 0.8925], ["O", 0.499, 0.5018, 0.6408], ["Mg", 0.7966, 0.8895, 0.7768], ["O", 0.283, 0.1407, 0.836], ["Dy", 0.8249, 0.5004, 0.7553], ["O", 0.085, 0.1062, 0.9155], ["O", 0.8635, 0.3421, 0.7309], ["O", 0.9848, 0.9404, 0.9644], ["O", 0.875, 0.8365, 0.6851], ["O", 0.8146, 0.1118, 0.9083], ["Dy", 0.2799, 0.3002, 0.9331], ["O", 0.0899, 0.2573, 0.8627], ["O", 0.5226, 0.5836, 0.7014], ["O", 0.3257, 0.6455, 0.6395], ["O", 0.4593, 0.9313, 0.7397], ["O", 0.6716, 0.8097, 0.6408], ["Dy", 0.7966, 0.3897, 0.682], ["Dy", 0.9015, 0.0689, 0.9467], ["Dy", 0.4598, 0.1504, 0.6644], ["O", 0.5713, 0.1259, 0.7877], ["Dy", 0.1876, 0.6714, 0.9317], ["O", 0.0154, 0.153, 0.6914], ["Dy", 0.2894, 0.0057, 0.7337], ["Dy", 0.4397, 0.2276, 0.7941], ["Mg", 0.9993, 0.8363, 0.6531], ["Dy", 0.0545, 0.1207, 0.8232], ["Dy", 0.3074, 0.805, 0.664]]}, "structure_after_r2scan": {"lattice_angstrom": [[9.567, 5.524, 0.0], [-9.567, 5.524, 0.0], [0.0, 0.0, 46.692]], "sites_fractional": [["Ga", 0.0006, 0.5003, 0.5942], ["Ga", 0.1639, 0.8328, 0.6009], ["Ga", 0.9994, 0.0016, 0.6005], ["Ga", 0.1685, 0.3321, 0.6021], ["Ga", 0.3344, 0.6618, 0.601], ["Ga", 0.3285, 0.1629, 0.6003], ["Ga", 0.4967, 0.4954, 0.6016], ["Ga", 0.6641, 0.8272, 0.6014], ["Ga", 0.4964, 0.9955, 0.6023], ["Ga", 0.6622, 0.3283, 0.6039], ["Ga", 0.833, 0.6625, 0.6007], ["Ga", 0.8303, 0.1671, 0.603], ["N", 0.1679, 0.6667, 0.5868], ["N", 0.3313, 0.9966, 0.5869], ["N", 0.1641, 0.1671, 0.5864], ["N", 0.3316, 0.4958, 0.5868], ["N", 0.4993, 0.8309, 0.5876], ["N", 0.4996, 0.3305, 0.5878], ["N", 0.6655, 0.6616, 0.5872], ["N", 0.8301, 0.0002, 0.588], ["N", 0.664, 0.1641, 0.5885], ["N", 0.8296, 0.4933, 0.5874], ["N", 0.9974, 0.8322, 0.5869], ["N", 0.0, 0.3317, 0.588], ["Ga", 0.1688, 0.6687, 0.5447], ["Ga", 0.3336, 0.9999, 0.5456], ["Ga", 0.1666, 0.1668, 0.5453], ["Ga", 0.3333, 0.4992, 0.5455], ["Ga", 0.5004, 0.8338, 0.5459], ["Ga", 0.5002, 0.3333, 0.5461], ["Ga", 0.6661, 0.666, 0.5457], ["Ga", 0.8326, 0.9999, 0.5461], ["Ga", 0.666, 0.1663, 0.5465], ["Ga", 0.8306, 0.4988, 0.545], ["Ga", 0.9998, 0.8336, 0.5455], ["Ga", 0.0002, 0.331, 0.5452], ["N", 0.0, 0.5, 0.5316], ["N", 0.1667, 0.8333, 0.5316], ["N", 0.0, 0.0, 0.5316], ["N", 0.1667, 0.3333, 0.5316], ["N", 0.3333, 0.6667, 0.5316], ["N", 0.3333, 0.1667, 0.5316], ["N", 0.5, 0.5, 0.5316], ["N", 0.6667, 0.8333, 0.5316], ["N", 0.5, 0.0, 0.5316], ["N", 0.6667, 0.3333, 0.5316], ["N", 0.8333, 0.6667, 0.5316], ["N", 0.8333, 0.1667, 0.5316], ["Ga", 0.0, 0.5, 0.4897], ["Ga", 0.1667, 0.8333, 0.4897], ["Ga", 0.0, 0.0, 0.4897], ["Ga", 0.1667, 0.3333, 0.4897], ["Ga", 0.3333, 0.6667, 0.4897], ["Ga", 0.3333, 0.1667, 0.4897], ["Ga", 0.5, 0.5, 0.4897], ["Ga", 0.6667, 0.8333, 0.4897], ["Ga", 0.5, 0.0, 0.4897], ["Ga", 0.6667, 0.3333, 0.4897], ["Ga", 0.8333, 0.6667, 0.4897], ["Ga", 0.8333, 0.1667, 0.4897], ["N", 0.1667, 0.6667, 0.4759], ["N", 0.3333, 1.0, 0.4759], ["N", 0.1667, 0.1667, 0.4759], ["N", 0.3333, 0.5, 0.4759], ["N", 0.5, 0.8333, 0.4759], ["N", 0.5, 0.3333, 0.4759], ["N", 0.6667, 0.6667, 0.4759], ["N", 0.8333, 1.0, 0.4759], ["N", 0.6667, 0.1667, 0.4759], ["N", 0.8333, 0.5, 0.4759], ["N", 0.0, 0.8333, 0.4759], ["N", 1.0, 0.3333, 0.4759], ["Ga", 0.1667, 0.6667, 0.434], ["Ga", 0.3333, 1.0, 0.434], ["Ga", 0.1667, 0.1667, 0.434], ["Ga", 0.3333, 0.5, 0.434], ["Ga", 0.5, 0.8333, 0.434], ["Ga", 0.5, 0.3333, 0.434], ["Ga", 0.6667, 0.6667, 0.434], ["Ga", 0.8333, 1.0, 0.434], ["Ga", 0.6667, 0.1667, 0.434], ["Ga", 0.8333, 0.5, 0.434], ["Ga", 0.0, 0.8333, 0.434], ["Ga", 1.0, 0.3333, 0.434], ["N", 0.0, 0.5, 0.4203], ["N", 0.1667, 0.8333, 0.4203], ["N", 0.0, 0.0, 0.4203], ["N", 0.1667, 0.3333, 0.4203], ["N", 0.3333, 0.6667, 0.4203], ["N", 0.3333, 0.1667, 0.4203], ["N", 0.5, 0.5, 0.4203], ["N", 0.6667, 0.8333, 0.4203], ["N", 0.5, 0.0, 0.4203], ["N", 0.6667, 0.3333, 0.4203], ["N", 0.8333, 0.6667, 0.4203], ["N", 0.8333, 0.1667, 0.4203], ["Ga", 0.0, 0.5, 0.3784], ["Ga", 0.1667, 0.8333, 0.3784], ["Ga", 0.0, 0.0, 0.3784], ["Ga", 0.1667, 0.3333, 0.3784], ["Ga", 0.3333, 0.6667, 0.3784], ["Ga", 0.3333, 0.1667, 0.3784], ["Ga", 0.5, 0.5, 0.3784], ["Ga", 0.6667, 0.8333, 0.3784], ["Ga", 0.5, 0.0, 0.3784], ["Ga", 0.6667, 0.3333, 0.3784], ["Ga", 0.8333, 0.6667, 0.3784], ["Ga", 0.8333, 0.1667, 0.3784], ["N", 0.1667, 0.6667, 0.3647], ["N", 0.3333, 1.0, 0.3647], ["N", 0.1667, 0.1667, 0.3647], ["N", 0.3333, 0.5, 0.3647], ["N", 0.5, 0.8333, 0.3647], ["N", 0.5, 0.3333, 0.3647], ["N", 0.6667, 0.6667, 0.3647], ["N", 0.8333, 1.0, 0.3647], ["N", 0.6667, 0.1667, 0.3647], ["N", 0.8333, 0.5, 0.3647], ["N", 0.0, 0.8333, 0.3647], ["N", 1.0, 0.3333, 0.3647], ["H", 0.3333, 1.0, 0.3429], ["H", 0.1667, 0.1667, 0.3429], ["H", 0.3333, 0.5, 0.3429], ["H", 0.5, 0.8333, 0.3429], ["H", 0.6667, 0.6667, 0.3429], ["H", 0.6667, 0.1667, 0.3429], ["H", 0.8333, 0.5, 0.3429], ["H", 0.0, 0.8333, 0.3429], ["H", 1.0, 0.3333, 0.3429], ["Ga", 0.0056, 0.506, 0.9991], ["Ga", 0.1721, 0.8305, 0.9999], ["Ga", 0.0056, 0.9951, 0.0012], ["Ga", 0.1592, 0.3288, 0.9994], ["Ga", 0.3331, 0.6621, 0.9987], ["Ga", 0.3334, 0.1688, 0.9981], ["Ga", 0.4967, 0.4988, 0.996], ["Ga", 0.674, 0.847, 0.9973], ["Ga", 0.5002, 0.0014, 0.0067], ["Ga", 0.6683, 0.3422, 0.9956], ["Ga", 0.8349, 0.6677, 0.0058], ["Ga", 0.8332, 0.1782, 0.0018], ["N", 0.1726, 0.6677, 0.0144], ["N", 0.3339, 0.0035, 0.0139], ["N", 0.168, 0.1653, 0.0141], ["N", 0.3323, 0.4955, 0.0128], ["N", 0.5024, 0.8341, 0.0133], ["N", 0.5013, 0.3365, 0.0118], ["N", 0.6663, 0.6714, 0.0111], ["N", 0.8397, 0.0078, 0.0131], ["N", 0.663, 0.1735, 0.0138], ["N", 0.8346, 0.5007, 0.0137], ["N", 0.0048, 0.8295, 0.0151], ["N", 0.0015, 0.34, 0.0149], ["Ga", 0.1674, 0.6662, 0.0554], ["Ga", 0.3318, 0.0011, 0.056], ["Ga", 0.1675, 0.1674, 0.0553], ["Ga", 0.3329, 0.4986, 0.0546], ["Ga", 0.4997, 0.8313, 0.0557], ["Ga", 0.5003, 0.3339, 0.054], ["Ga", 0.6643, 0.6666, 0.055], ["Ga", 0.8343, 0.0011, 0.0551], ["Ga", 0.6674, 0.1696, 0.056], ["Ga", 0.8337, 0.4982, 0.0556], ["Ga", 0.0017, 0.8337, 0.0567], ["Ga", 0.0015, 0.3351, 0.0558], ["N", 0.0, 0.5, 0.0693], ["N", 0.1667, 0.8333, 0.0693], ["N", 0.0, 0.0, 0.0693], ["N", 0.1667, 0.3333, 0.0693], ["N", 0.3333, 0.6667, 0.0693], ["N", 0.3333, 0.1667, 0.0693], ["N", 0.5, 0.5, 0.0693], ["N", 0.6667, 0.8333, 0.0693], ["N", 0.5, 0.0, 0.0693], ["N", 0.6667, 0.3333, 0.0693], ["N", 0.8333, 0.6667, 0.0693], ["N", 0.8333, 0.1667, 0.0693], ["Ga", 0.0, 0.5, 0.1112], ["Ga", 0.1667, 0.8333, 0.1112], ["Ga", 0.0, 0.0, 0.1112], ["Ga", 0.1667, 0.3333, 0.1112], ["Ga", 0.3333, 0.6667, 0.1112], ["Ga", 0.3333, 0.1667, 0.1112], ["Ga", 0.5, 0.5, 0.1112], ["Ga", 0.6667, 0.8333, 0.1112], ["Ga", 0.5, 0.0, 0.1112], ["Ga", 0.6667, 0.3333, 0.1112], ["Ga", 0.8333, 0.6667, 0.1112], ["Ga", 0.8333, 0.1667, 0.1112], ["N", 0.1667, 0.6667, 0.125], ["N", 0.3333, 1.0, 0.125], ["N", 0.1667, 0.1667, 0.125], ["N", 0.3333, 0.5, 0.125], ["N", 0.5, 0.8333, 0.125], ["N", 0.5, 0.3333, 0.125], ["N", 0.6667, 0.6667, 0.125], ["N", 0.8333, 1.0, 0.125], ["N", 0.6667, 0.1667, 0.125], ["N", 0.8333, 0.5, 0.125], ["N", 0.0, 0.8333, 0.125], ["N", 1.0, 0.3333, 0.125], ["Ga", 0.1667, 0.6667, 0.1669], ["Ga", 0.3333, 1.0, 0.1669], ["Ga", 0.1667, 0.1667, 0.1669], ["Ga", 0.3333, 0.5, 0.1669], ["Ga", 0.5, 0.8333, 0.1669], ["Ga", 0.5, 0.3333, 0.1669], ["Ga", 0.6667, 0.6667, 0.1669], ["Ga", 0.8333, 1.0, 0.1669], ["Ga", 0.6667, 0.1667, 0.1669], ["Ga", 0.8333, 0.5, 0.1669], ["Ga", 0.0, 0.8333, 0.1669], ["Ga", 1.0, 0.3333, 0.1669], ["N", 0.0, 0.5, 0.1806], ["N", 0.1667, 0.8333, 0.1806], ["N", 0.0, 0.0, 0.1806], ["N", 0.1667, 0.3333, 0.1806], ["N", 0.3333, 0.6667, 0.1806], ["N", 0.3333, 0.1667, 0.1806], ["N", 0.5, 0.5, 0.1806], ["N", 0.6667, 0.8333, 0.1806], ["N", 0.5, 0.0, 0.1806], ["N", 0.6667, 0.3333, 0.1806], ["N", 0.8333, 0.6667, 0.1806], ["N", 0.8333, 0.1667, 0.1806], ["Ga", 0.0, 0.5, 0.2225], ["Ga", 0.1667, 0.8333, 0.2225], ["Ga", 0.0, 0.0, 0.2225], ["Ga", 0.1667, 0.3333, 0.2225], ["Ga", 0.3333, 0.6667, 0.2225], ["Ga", 0.3333, 0.1667, 0.2225], ["Ga", 0.5, 0.5, 0.2225], ["Ga", 0.6667, 0.8333, 0.2225], ["Ga", 0.5, 0.0, 0.2225], ["Ga", 0.6667, 0.3333, 0.2225], ["Ga", 0.8333, 0.6667, 0.2225], ["Ga", 0.8333, 0.1667, 0.2225], ["N", 0.1667, 0.6667, 0.2362], ["N", 0.3333, 1.0, 0.2362], ["N", 0.1667, 0.1667, 0.2362], ["N", 0.3333, 0.5, 0.2362], ["N", 0.5, 0.8333, 0.2362], ["N", 0.5, 0.3333, 0.2362], ["N", 0.6667, 0.6667, 0.2362], ["N", 0.8333, 1.0, 0.2362], ["N", 0.6667, 0.1667, 0.2362], ["N", 0.8333, 0.5, 0.2362], ["N", 0.0, 0.8333, 0.2362], ["N", 1.0, 0.3333, 0.2362], ["H", 0.3333, 1.0, 0.258], ["H", 0.1667, 0.1667, 0.258], ["H", 0.3333, 0.5, 0.258], ["H", 0.5, 0.8333, 0.258], ["H", 0.6667, 0.6667, 0.258], ["H", 0.6667, 0.1667, 0.258], ["H", 0.8333, 0.5, 0.258], ["H", 0.0, 0.8333, 0.258], ["H", 1.0, 0.3333, 0.258], ["O", 0.8436, 0.1823, 0.6426], ["Dy", 0.2796, 0.9519, 0.8594], ["O", 0.6336, 0.3718, 0.8296], ["O", 0.0191, 0.4637, 0.6783], ["O", 0.5968, 0.2451, 0.7054], ["O", 0.7492, 0.4274, 0.8999], ["O", 0.6022, 0.463, 0.767], ["Dy", 0.8658, 0.3696, 0.9326], ["O", 0.6558, 0.321, 0.6435], ["Dy", 0.0966, 0.5336, 0.7206], ["O", 0.3235, 0.2903, 0.6922], ["O", 0.2009, 0.8391, 0.9618], ["Dy", 0.0727, 0.6427, 0.8075], ["O", 0.8812, 0.6508, 0.7936], ["O", 0.3116, 0.55, 0.8709], ["O", 0.974, 0.488, 0.8453], ["O", 0.9061, 0.965, 0.858], ["Dy", 0.9434, 0.6177, 0.877], ["O", 0.9935, 0.6547, 0.7353], ["Dy", 0.403, 0.8221, 0.7891], ["Mg", 0.9875, 0.1286, 0.884], ["O", 0.9726, 0.9405, 0.7986], ["Mg", 0.9339, 0.8219, 0.8314], ["Dy", 0.6018, 0.0207, 0.8987], ["O", 0.4043, 0.8697, 0.8389], ["Dy", 0.5356, 0.7115, 0.933], ["Mg", 0.1057, 0.4518, 0.8682], ["O", 0.1432, 0.8114, 0.6398], ["Mg", 0.6372, 0.4838, 0.9275], ["O", 0.017, 0.5299, 0.9607], ["O", 0.3169, 0.9687, 0.6934], ["Dy", 0.5739, 0.2856, 0.8731], ["O", 0.679, 0.9688, 0.7025], ["O", 0.4887, 0.4966, 0.956], ["O", 0.6253, 0.8531, 0.8771], ["O", 0.2468, 0.6083, 0.7985], ["O", 0.3089, 0.1533, 0.6386], ["O", 0.4164, 0.8032, 0.9096], ["O", 0.8447, 0.6512, 0.6396], ["O", 0.3182, 0.1613, 0.9587], ["Mg", 0.7519, 0.7776, 0.8798], ["Dy", 0.9774, 0.268, 0.7685], ["Dy", 0.81, 0.9928, 0.6653], ["O", 0.1212, 0.287, 0.9614], ["Mg", 0.4198, 0.7464, 0.8682], ["O", 0.2092, 0.8444, 0.7789], ["Mg", 0.8698, 0.7142, 0.7171], ["O", 0.6753, 0.1468, 0.8577], ["Dy", 0.3351, 0.4994, 0.6699], ["O", 0.83, 0.0638, 0.7523], ["O", 0.8223, 0.1997, 0.9637], ["O", 0.1671, 0.3283, 0.642], ["O", 0.6679, 0.8091, 0.8093], ["O", 0.0029, 0.0046, 0.6399], ["Dy", 0.3442, 0.3853, 0.8569], ["Dy", 0.5149, 0.3926, 0.7205], ["O", 0.4402, 0.0794, 0.8928], ["O", 0.3061, 0.6684, 0.7001], ["Dy", 0.7955, 0.3059, 0.8214], ["Dy", 0.7265, 0.9808, 0.838], ["O", 0.1711, 0.3927, 0.7388], ["Dy", 0.3219, 0.487, 0.7784], ["O", 0.4738, 0.9858, 0.6415], ["Mg", 0.0087, 0.2939, 0.6655], ["O", 0.0452, 0.5114, 0.9029], ["O", 0.7354, 0.5311, 0.7014], ["O", 0.3708, 0.2136, 0.7501], ["O", 0.1288, 0.8116, 0.9011], ["Dy", 0.1576, 0.9691, 0.9338], ["O", 0.6944, 0.3852, 0.9577], ["Mg", 0.1682, 0.165, 0.6614], ["O", 0.8223, 0.8003, 0.7473], ["Mg", 0.0053, 0.8352, 0.7676], ["O", 0.8794, 0.1587, 0.8127], ["O", 0.3457, 0.6547, 0.9602], ["O", 0.4382, 0.4504, 0.814], ["Mg", 0.9099, 0.9776, 0.7225], ["O", 0.6995, 0.6771, 0.9152], ["O", 0.9464, 0.4348, 0.7863], ["Dy", 0.6758, 0.6413, 0.665], ["O", 0.1569, 0.2737, 0.7892], ["O", 0.7833, 0.6655, 0.8523], ["O", 0.6839, 0.8851, 0.9587], ["O", 0.0789, 0.7833, 0.8433], ["O", 0.0963, 0.0027, 0.7357], ["Dy", 0.6671, 0.5993, 0.8095], ["O", 0.4706, 0.6955, 0.7636], ["Dy", 0.5122, 0.7703, 0.7215], ["Dy", 0.6725, 0.1223, 0.7344], ["Mg", 0.1838, 0.2102, 0.7242], ["O", 0.4494, 0.3708, 0.8965], ["O", 0.4903, 0.5009, 0.6407], ["Mg", 0.7985, 0.906, 0.7773], ["O", 0.3012, 0.1511, 0.8386], ["Dy", 0.8096, 0.4732, 0.7591], ["O", 0.1039, 0.1241, 0.9147], ["O", 0.869, 0.3448, 0.7294], ["O", 0.993, 0.9497, 0.9632], ["O", 0.8686, 0.8346, 0.6866], ["O", 0.8398, 0.1387, 0.9072], ["Dy", 0.2952, 0.3122, 0.9342], ["O", 0.114, 0.279, 0.8596], ["O", 0.517, 0.5892, 0.7005], ["O", 0.324, 0.6471, 0.6396], ["O", 0.4724, 0.9431, 0.7478], ["O", 0.672, 0.8129, 0.6404], ["Dy", 0.7929, 0.3934, 0.6811], ["Dy", 0.9168, 0.0856, 0.9457], ["Dy", 0.4577, 0.1483, 0.6662], ["O", 0.6588, 0.2387, 0.7793], ["Dy", 0.2005, 0.6851, 0.9311], ["O", 0.0154, 0.1492, 0.6919], ["Dy", 0.2895, 0.9897, 0.7384], ["Dy", 0.4777, 0.2706, 0.7928], ["Mg", 0.9919, 0.8336, 0.6545], ["Dy", 0.084, 0.1314, 0.822], ["Dy", 0.3032, 0.8053, 0.6642]]}, "definitions": "The barrier for holes is the channel's valence edge less the insulator's, and that for electrons is the insulator's conduction edge less the channel's. By our own rule, the glass's valence edge passes over one filled level for every 20 anions, which in oxides usually puts it 0.2 to 0.7 eV under the highest, and with nitrogen can put it further. Its conduction edge passes over up to as many empty levels that are spread over fewer than ten atoms.", "run_times": ["r²SCAN and HSE06 on the channel's crystal in our DFT code (4 atoms): 11 s on 16 vCPUs (Intel Xeon).", "melt, quench and vibrations of the glass with PET-MAD, 6 runs (101 atoms): 882 to 2,712 s each on 4 vCPUs (AMD EPYC, Intel Xeon).", "r²SCAN relaxation of the glass in our DFT code, 6 runs (101 atoms): 106 to 504 s each on 16 vCPUs (AMD EPYC, Intel Xeon).", "levels of the glass in our DFT code, once with HSE06 and twice with dielectric-dependent PBE0, 6 runs (101 atoms): 203 to 520 s each on 16 vCPUs (AMD EPYC, Intel Xeon).", "melt and quench of the insulator on the channel with PET-MAD, 10 runs (285 atoms): 888 to 1,859 s each on 16 vCPUs (AMD EPYC, Intel Xeon).", "r²SCAN relaxation of the stack in our DFT code, 10 runs (375 atoms): 327 to 2,000 s each on 16 vCPUs (AMD EPYC, Intel Xeon)."]}